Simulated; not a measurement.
{"formula": "Ba8As2P3", "space_group": "Cmmm", "property": "electric field gradients and quadrupole couplings", "method": {"name": "r²SCAN+rVV10", "program": "dft", "known_error": "In our tests on 74 crystals, none a known magnet or with a U, 83 quadrupole couplings lay typically 10% from the measured ones, but small ones can be far off, and in four salts with nearly degenerate d orbitals Fe's Mössbauer splittings were mostly 1.6 to 3 times too large."}, "notes": ["The gradients are for atoms at rest. Vzz is the tensor's principal value of largest size. A coupling is the size of eQVzz/h, for the isotope's tabulated quadrupole moment Q (Stone, IAEA, INDC(NDS)-0833, 2021). A site's number counts its element's sites in the structure's order.", "The gradients are those of the magnetic state, whose order, uneven filling of the orbitals or slight distortion can give a site a gradient or an asymmetry that the structure's symmetry forbids. Where it makes a site's atoms differ, the largest is given. An NQR line leaves out the hyperfine field of that order, which would split it."], "caution": "The crystal's structure or ground state is in some doubt; see the notes after the results.", "structure": {"cell": {"a": 11.109, "b": 15.706, "c": 5.493}, "sites": [["Ba", "4i", 0, 0.1259, 0], ["Ba", "4i", 0, 0.3894, 0], ["Ba", "8q", 0.2309, 0.3802, 0.5], ["As", "4j", 0, 0.2378, 0.5], ["P", "2c", 0.5, 0, 0.5], ["P", "4g", 0.2293, 0, 0]], "relaxed_in": "r²SCAN+rVV10", "starting_structure": "a calculated one from the Alexandria database"}, "values": {"sites": {"Ba1": {"Vzz_1e21_V_per_m2": 2.05, "asymmetry": 0.69, "isotope": "137Ba", "quadrupole_coupling_size_MHz": 11.7, "highest_NQR_line_MHz": 6.29}, "Ba2": {"Vzz_1e21_V_per_m2": -9.61, "asymmetry": 0.66, "isotope": "137Ba", "quadrupole_coupling_size_MHz": 54.8, "highest_NQR_line_MHz": 29.3}, "Ba3": {"Vzz_1e21_V_per_m2": -9.02, "asymmetry": 0.34, "isotope": "137Ba", "quadrupole_coupling_size_MHz": 51.5, "highest_NQR_line_MHz": 26.2}, "As": {"Vzz_1e21_V_per_m2": -2.7, "asymmetry": 0.34, "Vzz_axis": "along b", "isotope": "75As", "quadrupole_coupling_size_MHz": 20.3, "highest_NQR_line_MHz": 10.3}, "P1": {"Vzz_1e21_V_per_m2": 0.78, "asymmetry": 0.38}, "P2": {"Vzz_1e21_V_per_m2": 0.97, "asymmetry": 0.73}}}, "ground_state": {"method": "r²SCAN+rVV10", "program": "dft", "energy_above_hull_meV_per_atom": 45, "magnetic_order": "ferromagnetic"}, "notes_on_the_results": {"notes": ["By Löwdin's projections, As's p orbital along the axis of Vzz holds 1.35 electrons, and the two across it 1.34 each on average. These counts move charge from anions to cations, so they compare only between sites with like neighbours, and to about 0.03 electron. In our tests an imbalance of under 0.2 electron followed the gradient poorly.", "At Ba1, Ba2, Ba3, P1 and P2, a coarser mesh of k-points may change the gradient by up to a quarter, or by 0.04 × 10²¹ V/m² where it is small.", "The remaining notes are on the crystal's structure and ground state.", "DFT often gives a metal weak moments that the real one lacks, so this one's may not be real."]}, "run_times": {"this_property": ["r²SCAN+rVV10 single point with electric field gradients, 2 runs (13 atoms, spin-polarised): 50 s (225 k-points) and 71 s (384 k-points) on 16 vCPUs (AMD EPYC).", "r²SCAN+rVV10 single point (13 atoms, 225 k-points, spin-polarised): 62 s on 16 vCPUs (AMD EPYC).", "Together these used 49 vCPU-minutes."]}}